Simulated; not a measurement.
{"fragment": "Co(iPr-dad)", "formula": "CoC8H16N2", "covered_by": "Si*, 24 in the cell, or 15.4 a nm²", "abbreviations": {"iPr-dad": "1,4-diisopropyl-1,4-diazabutadiene, C8H16N2"}, "face": "CoSi(100)", "about": "Part of a network of reactions for the thermal atomic layer deposition of CoSi on itself. The slab was cut from the crystal at rev-vdW-DF2's lattice (a = 4.419 Å), and is 7.5 Å thick, with its lowest 50% of atoms held and Co and Si outermost. In rev-vdW-DF2 it had the lowest surface energy, by only 1 to 3%, of 29 endings of 6 low-index faces that aren't polar, each in its smallest cell, at chemical potentials midway between those of the film's equilibria with its two neighbouring solids. In rev-vdW-DF2's tests of this slab with Cl, CO and an adatom, a finer k-mesh than the energies' moved an energy of adsorption by up to 0.008 eV (0.5%), a wider cell (where the site was the same) by 0.005 eV (0.3%), and more held layers by 0.01 eV (0.7%), where the percentages are of those energies' mean size. The clean slab has no moment in rev-vdW-DF2, but r²SCAN+rVV10 has a magnetic state that is 20 meV an atom lower, which isn't used.", "method": "Plane-wave PAW DFT in our DFT code. rev-vdW-DF2 made the structures and vibrations, from starts that learned potentials proposed, and r²SCAN+rVV10, optB88-vdW and RPBE are single points on those structures. optB88-vdW is close kin to rev-vdW-DF2, so their agreement shows little. RPBE has no dispersion, so it binds large fragments too weakly, to the slab and to each other. A star marks what is adsorbed. Energies are electronic, with no zero-point energy unless they say so. PET-MAD ran with D3 dispersion. The slab is Co64Si64, with its lowest 64 atoms held, in a cell of 1.56 nm² by 27.5 Å, with a dipole correction. Its k-mesh is 2×2 shifted for structures and 2×2 shifted for energies, which are extrapolated from a Gaussian smearing of 0.2 eV. Each energy had a search for lower electronic states. rev-vdW-DF2's also tested for a magnet, and the other methods have spin only where it found one. In a bond or a structure the slab's atoms are marked (s) and the layer's (l), and z is from the slab's highest atom under the layer alone. Atoms count as bonded within 1.22 times the sum of their covalent radii plus 0.1 Å, and hollows of different stacking aren't told apart. Wavenumbers are with the slab held still, so by the reduced mass the stretch of a bond to one of its atoms is too low, by up to about half where that atom is much the lighter. The layer is held still too, so the stretch of a heavy atom's bond to one of its light atoms can be several times too low. The layer serves as the surface. Its atoms stay near their places in the lowest arrangement found in which all touch the slab, and none of the slab's moves by over about 1.8 Å. Each energy is taken against that layer alone. Whatever the equation names is added to the whole layer. Whether such a layer would form, or last at a process's temperature, isn't tested here.", "the_layer_alone_in_rev-vdW-DF2": {"copies_by_their_bonds": {"Si to 1 Co and 1 Si": 12, "Si to 1 Co and 2 Si": 6, "Si to 1 Co": 4, "Si to 2 Co and 2 Si": 2}, "contacts_of_bonding_length_between_copies": {"Si–Si": 36}}, "known_errors": ["Against 9 binding energies of H, O and small molecules on Ru, Rh and Ir, derived from measurements, the mean absolute error was 0.33 eV (29% of the mean size) in rev-vdW-DF2, 0.49 (43%) in r²SCAN+rVV10, 0.33 (29%) in optB88-vdW and 0.29 (25%) in RPBE. In rev-vdW-DF2, all of them were too strong. RPBE's error is mostly that of NH₃ and two alkanes, which it binds too weakly or not at all. In rev-vdW-DF2, 7 differences between them of over 0.2 eV (0.61 on average) were 25% off, and 100% had the right sign. So rev-vdW-DF2 missed our pass mark (0.2 eV and 25%, with differences under 50% off and 85% right in sign). Trends between faces are barely tested. No measured case had a halogen, a precursor or a large ligand, or was on Mo or a compound.", "In all 26 whole reactions that were checked against tabulated enthalpies (of metal halides, carbonyls and RuO₄), all four methods put the way from the gaseous precursor to the film too far uphill, by a mean 1.6 to 1.9 eV a molecule (47% to 57% of the mean size). Their spread doesn't show this error, and how it's shared among the steps is unknown.", "That check is of clean faces. Among spectators only two values were checked, water's binding among O on Ru and CO's barrier to burning among O on Rh (with 0.44 of a layer, against the measured 0.5), and the mean absolute error was 0.18 eV (20% of the mean size) in rev-vdW-DF2, 0.33 (37%) in r²SCAN+rVV10, 0.18 (21%) in optB88-vdW and 0.27 (30%) in RPBE. These are too few for a pass.", "A lower arrangement may exist. A fragment that is no step's reactant has seldom had such a start.", "Of 161 random states and tops on covered faces, a search twice as long from another seed found one lower by over 0.1 eV for 29 (18%), by 1.12 eV at most, and only a higher one for 25. It found one for 1 of the 2 that had none.", "In 14 random cases with no spin in the narrower cells, VASP's r²SCAN+rVV10 gave the saddles' heights over their two ends within 0.008 eV of this program's on average (1.0% of their mean size), and 0.04 eV at worst."], "search": "The learned potential PET-MAD relaxed 112 starts, and then 96 changes to the lowest. Another learned potential relaxed the lowest again, with more starts. DFT relaxed 4 of the proposed structures.", "reaction": "Co(solid) + 8 CH4(g) + 2 NH3(g) → Co(iPr-dad)* + 11 H2(g)", "its_energy_eV": {"covered": {"rev-vdW-DF2": 5.1, "r²SCAN+rVV10": 6.28, "optB88-vdW": 5.02, "RPBE": 8.08, "range": "3.06 eV, 50% of their mean size (1.26 eV without RPBE)", "signs": "agree"}, "clean": {"rev-vdW-DF2": 5.84, "r²SCAN+rVV10": 6.92, "optB88-vdW": 5.66, "RPBE": 9.22}}, "rise_from_the_clean_face_eV": {"rev-vdW-DF2": -0.74, "r²SCAN+rVV10": -0.65, "optB88-vdW": -0.64, "RPBE": -1.14, "range": "0.50 eV, 63% of their mean size (0.10 eV without RPBE)", "signs": "agree"}, "in_rev-vdW-DF2": {"bonded": "Co to 1 Co and 6 Si; N to 1 Si (×2); C to 1 Si", "bonded_on_the_clean_face": "Co to 3 Co and 2 Si; N to 1 Co; N to 1 Co and 1 Si", "bonds_to_the_slab_Å": {"Co1–Si(l)": [2.27, 2.28, 2.28, 2.37, 2.38], "Co1–Si(s)": [2.44], "Co1–Co(s)": [2.77], "N12–Si(l)": [1.73], "C13–Si(l)": [2.42], "N17–Si(l)": [1.74]}, "own_bonds_Å": {"C2–C6": 1.53, "C6–C8": 1.53, "C6–N12": 1.47, "Co1–C13": 2.1, "N12–C13": 1.43, "Co1–C15": 2.12, "C13–C15": 1.42, "C15–N17": 1.42, "N17–C18": 1.47, "C18–C20": 1.53, "C18–C24": 1.52}, "bader_charge_e": -1.95, "bader_charges_e": {"Co1": -0.4, "C2": 0.02, "C6": 0.37, "C8": 0.02, "N12": -1.44, "C13": 0.23, "C15": 0.24, "N17": -1.43, "C18": 0.37, "C20": 0.03, "C24": 0.01}, "work_function_eV": {"the_layer_alone": 4.55, "with_it": 3.9}, "structure_Å": "Co1 0.00 0.00 2.08; C2 1.83 2.09 6.07; H3 2.68 1.48 5.74; H4 2.17 2.76 6.87; H5 1.06 1.42 6.49; C6 1.26 2.89 4.90; H7 2.06 3.54 4.49; C8 0.09 3.78 5.33; H9 0.42 4.48 6.12; H10 -0.29 4.38 4.49; H11 -0.74 3.18 5.73; N12 0.89 2.01 3.79; C13 -0.24 1.13 3.83; H14 -1.24 1.58 3.91; C15 -0.11 -0.24 4.18; H16 0.84 -0.59 4.62; N17 -1.25 -1.07 4.39; C18 -1.38 -1.80 5.65; H19 -0.42 -2.33 5.84; C20 -1.65 -0.83 6.80; H21 -2.61 -0.32 6.65; H22 -0.86 -0.07 6.86; H23 -1.68 -1.37 7.76; C24 -2.49 -2.84 5.52; H25 -2.27 -3.57 4.71; H26 -2.60 -3.41 6.46; H27 -3.46 -2.36 5.29; Si(s) 0.98 -0.22 -0.14; Co(s) 0.00 1.95 0.11; Si(l) -0.22 -2.20 1.22; Si(l) 1.29 1.86 2.11; Si(l) -1.79 -1.41 2.77; Si(l) -2.03 0.60 1.22; Si(l) 1.96 -1.17 2.05"}, "doubts": ["Some of these results are doubtful; see the notes after them."], "notes_on_the_results": {"doubts": ["Co(iPr-dad)* moves distant atoms of the slab or the layer by up to 1.03 Å, so its energy may include a change of the face itself.", "Co(iPr-dad)* on the clean face has a moment, but r²SCAN+rVV10 would make the whole slab a magnet. So that method ran without spin, and its energy includes rev-vdW-DF2's change with spin, of -0.02 eV.", "The layer itself may not last. In rev-vdW-DF2 a structure of it in which a copy rose out of contact with the slab lay 0.13 eV lower, and was set aside."]}, "run_times": ["a search for a fragment's layers with the learned potential PET-MAD (160 atoms): 7,965 s on 16 vCPUs (AMD EPYC).", "anneals by molecular dynamics, and relaxations with a learned potential, and not DFT (152 atoms): 107 s on one shared H100.", "relaxations with a learned potential, and not DFT, 2 runs (152 to 179 atoms): 2 to 45 s each on one shared H100.", "rev-vdW-DF2 relaxation of a slab in our DFT code, 9 runs (152 to 179 atoms): 182 to 1,375 s each on 16 vCPUs (AMD EPYC, Intel Xeon).", "rev-vdW-DF2 single point on a slab in our DFT code, with a search for lower electronic states, 4 runs (152 to 179 atoms): 63 to 1,423 s each on 16 vCPUs (AMD EPYC, Intel Xeon).", "a search for a fragment's poses with the learned potential PET-MAD (179 atoms): 3,705 s on 16 vCPUs (Intel Xeon).", "r²SCAN+rVV10 single point on a slab in our DFT code, with a search for lower electronic states, 2 runs (152 to 179 atoms): 461 to 882 s each on 16 vCPUs (Intel Xeon).", "optB88-vdW single point on a slab in our DFT code, with a search for lower electronic states, 2 runs (152 to 179 atoms): 55 to 97 s each on 16 vCPUs (AMD EPYC, Intel Xeon).", "RPBE single point on a slab in our DFT code, with a search for lower electronic states, 2 runs (152 to 179 atoms): 45 to 72 s each on 16 vCPUs (AMD EPYC).", "rev-vdW-DF2 force constants of an adsorbate by finite differences in our DFT code, 5 runs (179 atoms): 1,032 to 5,042 s each on 16 vCPUs (AMD EPYC, Intel Xeon)."]}